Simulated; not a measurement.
{"formula": "Rb2Cu2TiS4", "space_group": "P4_2/mcm", "property": "lattice thermal conductivity", "of": {"temperature_K": 300}, "method": {"name": "the phonons' Boltzmann equation with three-phonon, four-phonon and isotope scattering, and wave-like tunnelling between branches, on forces from r²SCAN", "program": "The DFT code, phono3py 4.13 and FourPhonon 1.3, with our own scripts for the force constants", "known_error": "In our test of r²SCAN near 300 K on 44 crystals that are bonded in three dimensions, it lay typically 13% above single crystals' measured values and 50% above polycrystals', and one in ten was off by a factor of 2."}, "notes": ["The conductivity is a mean over directions, for the perfect lattice as it is at 0 K, whether or not that survives to this temperature.", "The force constants were fitted to the forces in 66 randomly displaced supercells, with Born charges found by perturbation theory with r²SCAN.", "The strongest bonds set the cubic forces' share, which says little of a loosely held atom.", "The carriers' medians are weighted by the heat that each mode carries, and that of the free path needn't be the product of the other two. These medians follow whichever modes still carry the heat, so more scattering can raise them.", "Branches are counted from the lowest at each wavevector.", "The phonons' mesh has 405 wavevectors, and a listed mode's share of the heat is that of all its equivalent wavevectors together. The modes nearest Γ also stand for the longer waves that the mesh misses, so their shares, and those of the lowest frequencies, depend on the mesh.", "Tunnelling between branches is in the conductivity, and is left out of the shares of the heat and of the medians.", "Wavevectors q are in the reciprocal axes of the conventional cell.", "The remaining notes are on the crystal's structure and ground state.", "r²SCAN puts Cu's and Ag's filled d levels too high, so such a compound's gap is typically 0.6 to 1.1 eV too narrow, and can close."], "caution": "Some of these results are doubtful; see the notes after them.", "values": {"conductivity_W_per_m_K": 1.9, "conductivity_by_axis_W_per_m_K": {"a": 2.2, "b": 2.2, "c": 1.4}, "isotopically_pure_conductivity_W_per_m_K": 2.0, "conductivity_in_100_nm_grains_W_per_m_K": 1.5, "conductivity_by_axis_within_one_100_nm_grain_W_per_m_K": {"a": 1.8, "b": 1.8, "c": 0.96}, "frequency_below_which_heat_is_carried_in_100_nm_grains_cm-1": {"50%": 51, "90%": 121}, "percent_of_heat_by_the_lowest_three_branches_in_100_nm_grains": 50, "lattice_thermal_diffusivity_mm2_per_s": 1.2, "isochoric_heat_capacity_MJ_per_m3_K": 1.65, "heat_carriers": {"median_free_path_nm": 19, "median_speed_km_per_s": 2.1, "median_lifetime_ps": 9.4, "percent_of_heat_capacity_that_carries_half_the_heat": 1.4}, "frequency_below_which_heat_is_carried_cm-1": {"50%": 44, "90%": 116}, "percent_of_heat_by_frequency_cm-1": {"0 to 20": 13, "20 to 40": 25, "40 to 60": 33, "60 to 80": 11, "80 to 100": 5, "100 to 120": 5, "120 to 140": 5, "over 140": 3}, "percent_of_heat_by_branch": {"1": 16, "2": 18, "3": 24, "4": 6, "5": 9, "6": 3, "7 to 54": 24}, "modes_that_carry_the_most_heat": [{"branch": 2, "at": "q = (1/9, 0, 0)", "equivalent_wavevectors": 4, "frequency_cm-1": 17, "speed_km_per_s": 2.5, "lifetime_ps": 63, "percent_of_heat": 4.3}, {"branch": 3, "at": "q = (1/9, 0, 0)", "equivalent_wavevectors": 4, "frequency_cm-1": 30, "speed_km_per_s": 4.3, "lifetime_ps": 19, "percent_of_heat": 3.9}, {"branch": 3, "at": "q = (1/9, 1/9, 0)", "equivalent_wavevectors": 4, "frequency_cm-1": 40, "speed_km_per_s": 4.0, "lifetime_ps": 24, "percent_of_heat": 3.5}, {"branch": 3, "at": "q = (0, 0, 1/5)", "equivalent_wavevectors": 2, "frequency_cm-1": 19, "speed_km_per_s": 3.7, "lifetime_ps": 62, "percent_of_heat": 3.2}, {"branch": 3, "at": "q = (1/9, 0, 1/5)", "equivalent_wavevectors": 8, "frequency_cm-1": 34, "speed_km_per_s": 3.9, "lifetime_ps": 11, "percent_of_heat": 3.0}, {"branch": 3, "at": "q = (1/9, 1/9, 1/5)", "equivalent_wavevectors": 8, "frequency_cm-1": 43, "speed_km_per_s": 3.7, "lifetime_ps": 13, "percent_of_heat": 2.8}, {"branch": 1, "at": "q = (1/9, 0, 1/5)", "equivalent_wavevectors": 8, "frequency_cm-1": 19, "speed_km_per_s": 2.3, "lifetime_ps": 28, "percent_of_heat": 2.5}, {"branch": 1, "at": "q = (1/9, 1/9, 2/5)", "equivalent_wavevectors": 8, "frequency_cm-1": 31, "speed_km_per_s": 2.1, "lifetime_ps": 37, "percent_of_heat": 2.1}], "heat_capacity_weighted_anharmonic_linewidth_percent_of_frequency": 2.5, "cubic_forces_at_classical_thermal_displacements_percent_of_harmonic": 21, "four_phonon_percent_of_heat_carrying_phonons_scattering": 15, "tunnelling_percent_of_conductivity": 7}, "structure": {"cell": {"a": 5.591, "c": 13.294}, "sites": [["Rb", "4i", 0.2611, 0.2611, 0], ["Cu", "4e", 0, 0.5, 0.25], ["Ti", "2b", 0, 0, 0.25], ["S", "8o", 0.2387, 0.2387, 0.3454]], "relaxed_in": "r²SCAN", "starting_structure": "a measured one from the Crystallography Open Database"}, "ground_state": {"method": "r²SCAN", "program": "dft", "energy_above_hull_meV_per_atom": 0, "magnetic_order": "none"}, "notes_on_the_results": {"notes": ["The conductivity would be 19% higher without four-phonon scattering, and unchanged in the relaxation-time approximation.", "Our own correction for the longest sound waves, which phono3py's mesh samples poorly, gives 11% of the conductivity.", "The grains' walls are taken to scatter every phonon. The conductivity in grains includes 0.13 W/(m K) of tunnelling, which was calculated again with the walls' scattering added to the modes' widths. The values by axis within one grain include tunnelling.", "Tunnelling isn't calculated again for the mean values without four-phonon scattering and with one isotope of each element, but is held at 0.13 W/(m K).", "By the fitted force constants, the lowest optical mode at Γ is 43 cm⁻¹, moving the atoms mostly perpendicular to c, with 46% of its kinetic energy on Cu, 35% on S and 13% on Ti; and the lowest mode of the waves that double the cell, at Z, is 26 cm⁻¹, moving the atoms mostly perpendicular to c, with 33% of its kinetic energy on Rb, 29% on Cu, 28% on S and 11% on Ti. Under 40 cm⁻¹ the fit can be off by tens of cm⁻¹, and can hide a weak instability. A mode can be low because its atoms are heavy, so these shares needn't show which atom is held most loosely.", "A separate calculation of its harmonic spectrum, by frozen waves, found no imaginary mode at its own wavevectors."]}, "run_times": {"this_property": ["Drawing of randomly displaced supercells: 1 s on 4 vCPUs (AMD EPYC).", "r²SCAN single point, 70 runs: from 10 s (54 atoms, 6 k-points) to 70 s (90 atoms, 16 k-points) on 16 vCPUs (AMD EPYC), summing to 25 min.", "r²SCAN DFPT permittivity and Born charges with their ground state (18 atoms, 32 k-points, further k-points of its own for the field's response): 22 s on 16 vCPUs (AMD EPYC).", "phono3py and FourPhonon, phonon Boltzmann transport with three-phonon scattering and randomly sampled four-phonon processes, after a fit of force constants to given forces (18 atoms, 405 three-phonon q-points): 2.0 min on 16 vCPUs (AMD EPYC).", "Together these used 7.4 vCPU-hours."]}}